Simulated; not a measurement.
{"title": "On bare β-Ga₂O₃(010), SiF₄ converts the oxide: one Ga atom leaves with F ligands, and the rest of the reagent stays", "sort": "conversion", "process": "A model of a step in thermal atomic layer etching. Materials and reagents are varied systematically, so this pair needn't be a known or workable etch.", "surface": "bare β-Ga₂O₃(010). The reacting atom is one of the top Ga atoms, chosen for its low coordination. It starts with 3 O as neighbours.", "notation": "Each energy is that of its equation's right side less the left, so it's negative where energy is released. What isn't in square brackets is a gas.", "series": [{"series": "On oxides, SiF₄ converts the oxide: a metal atom leaves with F ligands, and the rest of the reagent stays", "what_changes": "the surface", "here": "bare β-Ga₂O₃(010)"}, {"series": "On bare β-Ga₂O₃(010), a reagent converts the oxide: one Ga atom leaves with F ligands, and the rest of the reagent stays", "what_changes": "the reagent", "here": "SiF₄"}], "method": {"slab": "The slab was cut from the bulk crystal, with 6 planes, of which the lowest 2 are held. Its back is bare and relaxed. For this record DFT relaxed all but the 40 held atoms of the slab's 120 (Ga₄₈O₇₂), in a periodic cell of 11.59 by 12.21 Å at 104° (1.37 nm²) that is 27.5 Å high.", "dft": "Plane-wave PAW DFT in our DFT code, with a cutoff of 570 eV (around which the plane waves fade out), the Γ point alone, Gaussian smearing of 0.02 eV and a dipole correction. Each gas is one molecule in a box, at the same cutoff. Structures were converged on r²SCAN+rVV10's own forces, to 0.03 eV/Å unless a doubt says otherwise, by our optimiser, in which a learned potential only chooses the next point. Each energy is then a single point with a search for lower electronic states, magnetic ones included. The values in HSE06-D3(BJ), rev-vdW-DF2, RPBE and ωB97M-V are such single points on r²SCAN+rVV10's structures, and not those methods' own minima or saddles. RPBE has no dispersion term, so can put a state that dispersion binds, as it does a large adsorbed molecule, far too high.", "search": "Each changed surface was searched with the potential PET-MAD-S 1.6, learned from r²SCAN without spin, with D3(BJ) added, in 432 relaxations from random starts, short hot dynamics, ligands placed anew and hops of anions. Only forms in which every ligand is whole and bonded to some metal atom or the new centre, and no other metal atom has moved by over 1.6 Å, were counted. Those counts include a deeper search, from new starts and with more moves of anions, for the surface with 1 Si in place of its Ga atom, and 1 F adsorbed. Molecules' shapes and spins were searched with the learned potential OrbMol-v2. DFT relaxed the lowest one or few of each, and its own lowest is given. A lower form may exist."}, "known_errors": ["This sort of step hasn't been checked against measurements on surfaces.", "A search with twice the effort and another seed led DFT to a form of one of the changed surfaces over 0.1 eV lower in 11 of 46 repeated cases (by up to 1.33 eV). Those repeats were made without any deeper search. On halides, slabs with 1.5 to 2.1 times the atoms changed 12 cases' energies by 0.076 eV on average (2.1% of their mean size), and by at most 0.22. VASP, on the same structures and where it found the same total moments, changed 26 cases' energies by 0.035 eV on average (1.3% of their mean size), and by at most 0.18. A finer k-mesh changed 24 cases' energies by 0.007 eV on average (0.2% of their mean size), and by at most 0.08.", "With two or more ligands on the atom, one search alone can miss a far lower form. ", "Molecules and crystals passed our check of the changes between like cases, against measured or tabulated enthalpies, which include the vibrations that these energies lack. r²SCAN+rVV10's mean errors, with their shares of the enthalpies' mean size, were 0.17 eV (5%) for 19 sublimations of halides, 0.10 eV (9%) for 13 gaseous dimers and adducts, 0.31 eV (33%) for 9 gas reactions that each exchange two to four F for Cl (half of it from InF₃ alone) and 0.33 eV (35%) for 4 reactions that form gaseous acetylacetonates. In the first two groups its values mostly lie above the enthalpies. On r²SCAN+rVV10's structures the four shares were 4, 8, 50 and 52% in HSE06-D3(BJ); 11, 10, 39 and 46% in rev-vdW-DF2; 43, 42, 41 and 53% in RPBE; 4, 5, 35 and 24% in ωB97M-V.", "Energies are electronic ones, extrapolated to no smearing, with no zero-point, thermal or entropy terms and no spin–orbit coupling. They hold for this slab and coverage, and the slab's size wasn't varied for this case.", "These are differences between minima. No barrier was calculated, nor any decomposition of the ligands, and each gas is the one written molecule, though some would condense or form larger ones.", "A conversion counts from the free reagent and the bare surface, so it includes the binding of all that stays. The merely adsorbed reagent may lie far lower, so a negative value doesn't show that the oxide is etched."], "values": [{"quantity": "energy of the conversion", "definition": "[the starting surface] + SiF₄ → [the surface with 1 Si in place of its Ga atom, and 1 F adsorbed] + GaF₃", "eV": {"r²SCAN+rVV10": 0.31, "HSE06-D3(BJ)": 0.17, "rev-vdW-DF2": 0.23, "RPBE": 0.17, "ωB97M-V": 0.15}, "agreement": "The 4 methods with dispersion agree on the sign, and span 0.16 eV, or 52% of r²SCAN+rVV10's value. RPBE, without dispersion, has the same sign as r²SCAN+rVV10."}], "states": {"about": "All of these are r²SCAN+rVV10's, unless a key names another method. An atom's number is its place in the cell, and a bonded neighbour is any atom within about 1.3 times the sum of the covalent radii. A slab's gap and edges are those of the whole thin slab at its k-points, surface states and underside included, so they aren't the material's own. Where a molecule has no bound empty level, its LUMO is a state of its box. The dipole is the whole cell's, and is positive where its positive end is on top. Numbers differ from state to state. Positions are those of the reacting atom, its ligands and their bonded neighbours, or of the atoms around a vacancy, with the vacuum along +z.", "each": [{"state": "the starting surface", "formula": "Ga₄₈O₇₂", "bonded_neighbours_Å": {"Ga104": "O111 1.73, O116 1.79, O98 1.83"}, "bonds_that_tie_it_to_the_surface_Å": {"Ga104": [1.73, 1.79, 1.83]}, "bader_charges_e": {"Ga104": 1.85}, "gap_eV": {"r²SCAN+rVV10": 1.92, "HSE06-D3(BJ)": 3.11}, "band_edges_from_the_vacuum_eV": {"r²SCAN+rVV10": {"highest_filled": -6.41, "lowest_empty": -4.48}, "HSE06-D3(BJ)": {"highest_filled": -7.19, "lowest_empty": -4.08}}, "dipole_e_Å": 0.0, "positions_Å": "O98 4.44 11.78 12.22; Ga104 4.29 10.41 13.43; O111 2.68 9.92 13.80; O116 5.84 9.57 13.76"}, {"state": "SiF₄", "formula": "SiF₄", "bonded_neighbours_Å": {"Si1": "F4 1.56, F5 1.56, F2 1.56, F3 1.56"}, "bader_charges_e": {"Si1": 3.4, "F5": -0.85}}, {"state": "the surface with 1 Si in place of its Ga atom, and 1 F adsorbed", "formula": "Ga₄₇SiO₇₂F", "bonded_neighbours_Å": {"Si120": "F121 1.58, O110 1.59, O115 1.65, O98 1.67"}, "bonds_that_tie_it_to_the_surface_Å": {"Si120": [1.59, 1.65, 1.67]}, "ligands'_bonds_to_metal_atoms_Å": ["F: F121–Si120 1.58"], "bader_charges_e": {"Si120": 3.33, "F121": -0.87}, "gap_eV": {"r²SCAN+rVV10": 1.96, "HSE06-D3(BJ)": 3.15}, "band_edges_from_the_vacuum_eV": {"r²SCAN+rVV10": {"highest_filled": -6.58, "lowest_empty": -4.61}, "HSE06-D3(BJ)": {"highest_filled": -7.37, "lowest_empty": -4.22}}, "dipole_e_Å": -0.13, "positions_Å": "O98 4.43 11.73 12.32; O110 2.97 9.97 13.68; O115 5.67 9.66 13.58; Si120 4.38 10.70 13.63; F121 4.67 11.61 14.90"}, {"state": "GaF₃", "formula": "GaF₃", "bonded_neighbours_Å": {"Ga1": "F4 1.72, F2 1.72, F3 1.72"}, "bader_charges_e": {"Ga1": 2.07, "F2": -0.69, "F3": -0.69, "F4": -0.69}, "homo_lumo_gap_eV": {"r²SCAN+rVV10": 7.08, "HSE06-D3(BJ)": 8.57}, "positions_Å": "Ga1 8.19 8.11 8.07; F2 9.03 8.33 6.59; F3 6.98 6.89 8.19; F4 8.55 9.10 9.42"}]}, "run_times": ["r²SCAN+rVV10 relaxation in our DFT code, with the learned potential PET-MAD choosing the steps, 2 runs (120 to 121 atoms): 58 to 146 s each on 16 vCPUs (AMD EPYC, Intel Xeon).", "r²SCAN+rVV10 single point in our DFT code, with a search for lower electronic states, 2 runs (120 to 121 atoms): 66 to 116 s each on 16 vCPUs (AMD EPYC, Intel Xeon).", "search for low forms with the learned potential PET-MAD and D3(BJ), 4 runs (121 to 122 atoms): 1,539 to 3,178 s each on 16 vCPUs (AMD EPYC, Intel Xeon).", "search for low forms with the learned potential PET-MAD and D3(BJ) (120 atoms): 2,287 s on 32 vCPUs (AMD EPYC).", "rev-vdW-DF2 single point in our DFT code, with a search for lower electronic states, 2 runs (120 to 121 atoms): 42 to 88 s each on 16 vCPUs (AMD EPYC, Intel Xeon).", "RPBE single point in our DFT code, with a search for lower electronic states, 2 runs (120 to 121 atoms): 30 to 51 s each on 16 vCPUs (AMD EPYC, Intel Xeon).", "HSE06-D3(BJ) single point in our DFT code, with a search for lower electronic states (120 atoms): 12 s on one H200.", "ωB97M-V single point in our DFT code, with a search for lower electronic states (120 atoms): 27 s on one H200.", "search for a molecule's low forms with the learned potential OrbMol-v2, 2 runs (4 to 5 atoms): 16 to 18 s each on 8 vCPUs (AMD EPYC).", "r²SCAN+rVV10 relaxation of a molecule in our DFT code, with the learned potential OrbMol-v2 choosing the steps, 2 runs (4 to 5 atoms): 15 to 16 s each on 16 vCPUs (AMD EPYC).", "r²SCAN+rVV10 single point of a molecule in our DFT code, with a search for lower electronic states, 2 runs (4 to 5 atoms): 29 to 31 s each on 8 vCPUs (AMD EPYC).", "rev-vdW-DF2 single point of a molecule in our DFT code, with a search for lower electronic states, 2 runs (4 to 5 atoms): 20 to 24 s each on 8 vCPUs (AMD EPYC).", "RPBE single point of a molecule in our DFT code, with a search for lower electronic states, 2 runs (4 to 5 atoms): 10 s each on 8 vCPUs (AMD EPYC).", "HSE06-D3(BJ) single point of a molecule in our DFT code, with a search for lower electronic states, 2 runs (4 to 5 atoms): 23 to 26 s each on 8 vCPUs (AMD EPYC).", "ωB97M-V single point of a molecule in our DFT code, with a search for lower electronic states, 2 runs (4 to 5 atoms): 57 to 61 s each on 8 vCPUs (AMD EPYC).", "HSE06-D3(BJ) single point in our DFT code, with a search for lower electronic states (121 atoms): 479 s on 16 vCPUs (Intel Xeon).", "ωB97M-V single point in our DFT code, with a search for lower electronic states (121 atoms): 1,289 s on 16 vCPUs (Intel Xeon)."]}